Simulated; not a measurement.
{"formula": "FeNiZn", "space_group": "I4mm", "property": "relaxed structure and formation energy", "method": {"name": "r²SCAN", "program": "dft", "known_error": "On magnetic metals in our tests, it missed measured formation enthalpies by 0.08 eV per atom and volumes by 2% on average. Its competing phases and elements may have used any of our builds. Put on one zero, their energies agreed within 0.13 meV per atom in nine of ten, but about one magnetic run in fifty ended in another state."}, "notes": ["A learned potential took the relaxation's first steps, and DFT finished it. No distortion of lower symmetry was looked for, except any that an order of spins or orbitals brings, so the crystal may be unstable against one.", "The hull is built from a list of measured and predicted phases of these elements, in the same method. Most of those were relaxed by a learned potential and then loosely by DFT, which in a few left the potential's cell as it was.", "In our tests the cohesive energies of 22 transition metals missed by 0.4 eV per atom on average, and a compound carries its elements' errors in proportion.", "The states at the Fermi level are averaged over about 0.1 eV.", "The formation energy is relative to ferromagnetic bcc Fe, ferromagnetic fcc Ni and hcp Zn.", "Our list of phases has no other structure of this formula, so none was compared.", "r²SCAN puts the magnetic metals Cr, Fe and Co too low in energy beside many of their compounds, so one that has been made can seem unstable, most of all where that element is among its competing phases. In our tests, the formation energies of CoSb, Co₂P, Zr₂Co, HfCo₂, FeGe, FeSi and Cr₃Si lay about 0.1 to 0.2 eV per atom above measured ones, but those of Pt's alloys with Cr or Fe (CrPt₃, FePt, FePt₃ and Fe₃Pt) lay about as far below.", "r²SCAN can give a metal moments that are too large, or that the real one lacks, and can choose the wrong order."], "caution": "Some of these results are doubtful; see the notes after them.", "values": {"formation_energy_eV_per_atom": -0.083, "energy_above_hull_meV_per_atom": 89, "cohesive_energy_eV_per_atom": 3.68, "band_gap_eV": 0.0, "states_at_fermi_level_per_eV_per_atom": 0.52, "unenhanced_sommerfeld_coefficient_mJ_per_K2_per_mol_of_atoms": 1.22, "density_g_per_cm3": 8.44, "volume_Å3_per_atom": 11.79, "magnetic_order": "ferromagnetic", "kind_of_order_is_decided_in_this_method": false, "net_moment_μB_per_formula_unit": 3.12, "dimensions_of_bonding": 3, "is_polar": true, "nearest_neighbours_Å": {"Fe–Ni": 2.48, "Ni–Zn": 2.52}, "neighbours": {"Fe": "4 Ni at 2.48 Å, 4 Fe at 2.57 Å and 4 Zn at 2.64 Å [cuboctahedron]", "Ni": "4 Fe at 2.48 Å, 4 Zn at 2.52 Å and 4 Ni at 2.57 Å [cuboctahedron]", "Zn": "4 Ni at 2.52 Å, 4 Zn at 2.57 Å and 4 Fe at 2.64 Å [cuboctahedron]"}, "lowest_mixture_of_other_formulas": [{"formula": "NiZn", "space_group": "P4/mmm", "share_of_atoms": 0.603, "formation_energy_eV_per_atom": -0.254, "structure_is_from": "the Materials Project"}, {"formula": "Fe15Ni", "space_group": "Pm-3m", "share_of_atoms": 0.356, "formation_energy_eV_per_atom": -0.029, "structure_is_by_analogy": true}, {"formula": "Ni16Zn53", "space_group": "Cmce", "share_of_atoms": 0.041, "formation_energy_eV_per_atom": -0.201, "structure_is_from": "the Materials Project"}], "energy_above_that_mixture_meV_per_atom": 89}, "structure": {"cell": {"a": 2.574, "c": 10.677}, "sites": [["Fe", "2a", 0, 0, 0], ["Ni", "2a", 0, 0, 0.3416], ["Zn", "2a", 0, 0, 0.6786]], "relaxed_in": "r²SCAN", "before_relaxation": {"source": "a calculated one from the Alexandria database", "space_group": "I4mm", "cell": {"a": 2.594, "c": 10.7}, "sites": [["Fe", "2a", 0, 0, 0], ["Ni", "2a", 0, 0, 0.3432], ["Zn", "2a", 0, 0, 0.6761]]}}, "notes_on_the_results": {"notes": ["The magnetic order is undecided, since the lowest states are too close to rank with confidence."]}, "run_times": {"relaxation_and_ground_state": ["The learned potential PET-OMat, first guess at the structure, which DFT may not use (3 atoms): 8 s on 4 vCPUs (AMD EPYC).", "r²SCAN single point, 7 runs: from 5 s (3 atoms, 243 k-points, spin-polarised) to 22 s (6 atoms, 800 k-points, spin-polarised, light settings) on 4 vCPUs, summing to 66 s.", "r²SCAN single point, 6 runs (spin-polarised): from 10 s to 22 s (both of those: 12 atoms, 400 k-points, light settings) on 16 vCPUs, summing to 97 s.", "r²SCAN relaxation, 2 runs (spin-polarised): 15 s (6 atoms, 512 k-points, 7 steps) and 16 s (3 atoms, 1,125 k-points, 6 steps) on 4 vCPUs (AMD EPYC).", "r²SCAN relaxation, 4 runs (spin-polarised): from 13 s (6 atoms, 525 k-points, 6 steps) to 33 s (3 atoms, 6,561 k-points, 5 steps) on 16 vCPUs, summing to 89 s.", "r²SCAN single point with band energies (3 atoms, 6,400 k-points, bands at 544 k-points, spin-polarised): 14 s on 16 vCPUs (AMD EPYC).", "Together these used 60 vCPU-minutes."]}}